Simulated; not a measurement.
{"material": "ErS on ZnO(000-1)", "family": "contacts to zinc oxide and gallium oxide", "design": {"semiconductor": "ZnO", "face": "(000-1)", "contact": "ErS"}, "name": "ErS on ZnO(000-1)", "semiconductor": "ZnO", "semiconductor_face": "(000-1)", "contact": "ErS", "contact_structure": "relaxed from COD 1527342", "contact_space_group": "Fm-3m", "spin": "none, so any magnetic order is left out", "terminating_element": null, "segregated_element": null, "method": "Periodic cells of alternating semiconductor and contact, each with two interfaces and its own orientation of the contact, which takes the strain. The learned potential PET-MAD chose each cell's endings and arrangement. Our DFT code then relaxed all but the semiconductor's middle in r²SCAN (PAW, 480 eV). That build's own runs of the bulk crystals set its energies and levels against tables of the crystals' lattices, energies of formation and HSE06 band edges. A barrier joins r²SCAN's Fermi level to the bulk's HSE06 band edges through the electrostatic potential in that middle, with spin–orbit coupling in the valence edge. It is the named face's, and the interface energy is the mean of that face's and the opposite one's. The interface energy is against the bulk semiconductor and the strained contact, whose strain energy is the learned potential's, at the chemical potentials given, which are in the middle of any range that is left free, and against the pure element for any added atoms. That with no reservoir has each cell at the potentials that favour it least, of those that the two crystals allow. A relaxation has settled once its forces are under 0.12 eV/Å and the next step promises under 0.03 eV, or once they are under 0.35 eV/Å and two steps have gained under 0.03 eV.", "check_against_measurements": {"summary": "This method failed its comparison with measurements on such contacts. Against published electron barriers of 28 contacts on ZnO and β-Ga₂O₃, it was 0.57 eV off (root mean square), and 0.28 eV too low on average. The difference between two contacts was 0.75 eV off, which is worse than the 0.25 eV of predicting none, as it makes barriers vary with the metal far more than measured ones do. Compounds and interface energies are unchecked. That comparison came before the search was made to favour stoichiometric faces, and a rerun of most of its cases was still worse than predicting none. The calculated gaps of ZnO and β-Ga₂O₃ are only 2.50 and 4.19 eV, against a measured 3.35 (as quoted in Allen's thesis, University of Canterbury, 2008) and 4.88 (as quoted by Mock et al., Physical Review B 96, 245205, 2017), so hole barriers are probably too low. So these values are this method's, and aren't known to be a real contact's.", "properties": {}}, "notes": ["on this polar face the barrier is rough, as the potential's slope in the semiconductor's middle is followed in a straight line to the face", "the 4f electrons of Er are held in the core, as for a trivalent atom", "every interface is clean and at 0 K; the search lets the outer 3 to 4 Å of each crystal mix, which for a reactive metal can take up most or all of the contact, as that may be only 11 Å thick", "the search is short and can miss the lowest arrangement, and the barriers have no image lowering or band bending", "the k-mesh is shifted to leave out the zone's centre, so states at a band's very edge aren't sampled; a negative barrier means that the Fermi level lies in the band, and its size is rough", "VASP supplied the band edges' small steps from the k-mesh to the true extrema, and the spin–orbit shift", "the learned potential was given Y in place of Er", "in choosing the cells, any more or less O than a stoichiometric face has was priced at whichever end of the semiconductor's range of chemical potentials favours it least", "the search could add or remove outer atoms, so the element that meets the contact needn't be the one that usually ends this face"], "caution": "Some of these results are doubtful; see the notes after them.", "electron_barrier_eV": null, "hole_barrier_eV": null, "hse06_band_gap_eV": 2.5, "interface_energy_J_per_m2": -3.36, "interface_energy_with_no_reservoir_J_per_m2": 0.85, "values_are": "means over the cells", "cells_without_a_result": 0, "barrier_standard_error_eV": null, "barrier_standard_error_is": null, "chemical_potentials_against_the_elements_eV": {"Zn": -1.64, "O": -1.64, "Er": -2.18, "S": -2.18}, "cells": [{"contact_face": "(111)", "contact_strains_percent": [-2.8, -2.8], "area_angstrom2": 36.3, "formula": "Er17O37S12Zn32", "electron_barrier_eV": null, "hole_barrier_eV": null, "interface_energy_J_per_m2": -3.36, "rough_electron_barrier_at_the_opposite_face_eV": null, "depth_of_the_deepest_atom_whose_bonding_differs_from_the_bulks_angstrom": 5.2, "k_mesh": [6, 6, 1], "largest_force_eV_per_angstrom": 0.222, "relaxation_settled": true, "thickest_mixed_layer_angstrom": 2.7, "contact_atoms": 29, "contact_atoms_over_3.6_angstrom_from_the_semiconductors": 15, "structure_from_the_learned_potential": {"lattice_angstrom": [[6.478, 0.0, 0.0], [3.239, 5.61, 0.0], [-0.685, 2.508, 40.596]], "species": ["S", "S", "S", "Er", "Er", "O", "O", "Er", "O", "O", "Er", "O", "O", "Zn", "O", "O", "Zn", "Zn", "Zn", "Zn", "Zn", "Zn", "Zn", "O", "O", "O", "O", "Zn", "Zn", "Zn", "Zn", "O", "O", "O", "O", "Zn", "Zn", "Zn", "Zn", "O", "O", "O", "O", "Zn", "Zn", "Zn", "Zn", "O", "O", "O", "O", "Zn", "Zn", "Zn", "Zn", "O", "O", "O", "O", "Zn", "Zn", "Zn", "Zn", "O", "O", "O", "O", "Zn", "Zn", "Zn", "Er", "O", "Zn", "O", "O", "O", "O", "Er", "Er", "Er", "S", "S", "S", "Er", "Er", "Er", "S", "S", "S", "Er", "Er", "Er", "S", "S", "S", "Er", "Er", "Er"], "cartesian_positions_angstrom": [[1.433, 0.566, -15.196], [7.884, 4.285, -14.983], [4.74, 2.379, -14.849], [6.387, 5.762, -13.075], [0.37, 1.716, -12.771], [2.445, 2.133, -12.511], [4.324, 5.336, -12.398], [4.116, 3.288, -11.744], [6.494, 3.783, -11.687], [4.866, 0.96, -11.664], [7.784, 4.882, -10.309], [3.097, 3.817, -9.946], [6.593, 5.563, -8.48], [1.684, 0.907, -8.029], [9.7, 5.645, -7.596], [8.068, 2.816, -7.591], [3.442, 3.634, -8.063], [6.225, 3.628, -7.735], [4.835, 1.231, -7.735], [0.014, -0.009, -5.555], [1.637, 2.803, -5.553], [3.256, -0.005, -5.359], [4.797, 2.845, -5.667], [4.878, 0.975, -4.959], [6.456, 3.71, -4.961], [1.625, 0.936, -4.958], [3.23, 3.75, -4.925], [4.858, 0.935, -2.929], [6.478, 3.74, -2.929], [1.619, 0.935, -2.929], [3.239, 3.74, -2.929], [0.0, 0.0, -2.296], [1.619, 2.805, -2.296], [3.239, 0.0, -2.296], [4.858, 2.805, -2.296], [0.0, 0.0, -0.316], [1.619, 2.805, -0.316], [3.239, 0.0, -0.316], [4.858, 2.805, -0.316], [4.858, 0.935, 0.316], [6.478, 3.74, 0.316], [1.619, 0.935, 0.316], [3.239, 3.74, 0.316], [4.858, 0.935, 2.296], [6.478, 3.74, 2.296], [1.619, 0.935, 2.296], [3.239, 3.74, 2.296], [0.0, 0.0, 2.929], [1.619, 2.805, 2.929], [3.239, 0.0, 2.929], [4.858, 2.805, 2.929], [0.004, -0.007, 4.893], [1.614, 2.796, 4.898], [3.251, -0.0, 4.882], [4.845, 2.805, 4.904], [4.864, 0.927, 5.555], [6.473, 3.747, 5.536], [1.631, 0.92, 5.546], [3.224, 3.743, 5.55], [1.675, 0.895, 7.491], [6.466, 3.768, 7.48], [4.891, 0.927, 7.501], [3.181, 3.735, 7.512], [4.818, 2.799, 8.074], [8.063, 2.758, 8.107], [0.025, 0.016, 8.221], [3.292, 0.011, 8.305], [5.1, 3.169, 10.001], [7.456, 2.704, 10.007], [3.741, 5.314, 10.094], [3.523, 0.028, 10.528], [1.646, 1.055, 10.988], [2.82, 3.504, 11.259], [4.29, 1.904, 11.326], [6.3, 4.909, 12.849], [2.856, 3.125, 13.212], [6.189, 1.069, 13.223], [5.126, 2.934, 13.185], [1.84, 1.123, 13.356], [8.309, 4.949, 13.89], [3.952, 1.231, 15.546], [4.078, 4.918, 15.564], [7.192, 3.033, 15.565], [6.171, 4.93, 17.292], [6.149, 1.178, 17.26], [2.906, 3.071, 17.266], [5.07, 3.058, 18.899], [8.327, 4.937, 18.92], [1.834, 1.193, 18.901], [3.993, 1.193, 20.581], [7.233, 3.059, 20.566], [4.006, 4.932, 20.588], [6.184, 4.912, 22.29], [6.158, 1.211, 22.275], [2.89, 3.065, 22.285], [5.018, 3.052, 23.949], [8.365, 4.989, 23.983], [1.845, 1.13, 23.939]]}, "structure_relaxed_in_r2scan": {"lattice_angstrom": [[6.478, 0.0, 0.0], [3.239, 5.61, 0.0], [-0.728, 2.504, 40.232]], "species": ["S", "S", "S", "Er", "Er", "O", "O", "Er", "O", "O", "Er", "O", "O", "Zn", "O", "O", "Zn", "Zn", "Zn", "Zn", "Zn", "Zn", "Zn", "O", "O", "O", "O", "Zn", "Zn", "Zn", "Zn", "O", "O", "O", "O", "Zn", "Zn", "Zn", "Zn", "O", "O", "O", "O", "Zn", "Zn", "Zn", "Zn", "O", "O", "O", "O", "Zn", "Zn", "Zn", "Zn", "O", "O", "O", "O", "Zn", "Zn", "Zn", "Zn", "O", "O", "O", "O", "Zn", "Zn", "Zn", "Er", "O", "Zn", "O", "O", "O", "O", "Er", "Er", "Er", "S", "S", "S", "Er", "Er", "Er", "S", "S", "S", "Er", "Er", "Er", "S", "S", "S", "Er", "Er", "Er"], "cartesian_positions_angstrom": [[1.551, 0.643, -15.215], [7.95, 4.416, -15.013], [4.821, 2.464, -14.909], [6.228, 5.548, -13.011], [0.305, 1.438, -12.915], [2.352, 1.949, -12.37], [4.19, 5.056, -12.395], [4.24, 2.944, -11.798], [6.448, 3.484, -11.983], [4.854, 0.699, -11.914], [8.132, 4.343, -10.852], [3.376, 3.45, -9.953], [7.012, 4.792, -9.18], [1.781, 0.79, -7.545], [9.678, 5.553, -7.516], [8.088, 2.728, -7.472], [3.477, 3.558, -8.043], [6.254, 3.527, -7.883], [4.482, 0.35, -7.796], [-0.05, 0.008, -5.482], [1.615, 2.864, -5.474], [3.252, 0.08, -5.584], [4.874, 2.876, -5.755], [4.859, 1.041, -4.914], [6.463, 3.816, -4.922], [1.592, 0.96, -4.911], [3.273, 3.744, -4.919], [4.858, 0.935, -2.929], [6.478, 3.74, -2.929], [1.619, 0.935, -2.929], [3.239, 3.74, -2.929], [0.0, 0.0, -2.296], [1.619, 2.805, -2.296], [3.239, 0.0, -2.296], [4.858, 2.805, -2.296], [0.0, 0.0, -0.316], [1.619, 2.805, -0.316], [3.239, 0.0, -0.316], [4.858, 2.805, -0.316], [4.858, 0.935, 0.316], [6.478, 3.74, 0.316], [1.619, 0.935, 0.316], [3.239, 3.74, 0.316], [4.858, 0.935, 2.296], [6.478, 3.74, 2.296], [1.619, 0.935, 2.296], [3.239, 3.74, 2.296], [0.0, 0.0, 2.929], [1.619, 2.805, 2.929], [3.239, 0.0, 2.929], [4.858, 2.805, 2.929], [0.012, -0.019, 4.905], [1.608, 2.782, 4.908], [3.255, -0.02, 4.894], [4.842, 2.792, 4.92], [4.868, 0.91, 5.542], [6.47, 3.729, 5.55], [1.639, 0.906, 5.548], [3.217, 3.727, 5.546], [1.691, 0.881, 7.514], [6.45, 3.721, 7.518], [4.892, 0.893, 7.512], [3.149, 3.707, 7.53], [4.789, 2.762, 8.051], [8.044, 2.726, 8.153], [0.041, -0.012, 8.17], [3.303, -0.028, 8.291], [5.009, 3.154, 9.984], [7.362, 2.651, 10.084], [3.693, 5.301, 10.09], [3.479, -0.054, 10.516], [1.62, 1.012, 10.948], [2.731, 3.544, 11.242], [4.134, 1.855, 11.278], [6.335, 4.965, 12.783], [2.915, 3.205, 13.179], [6.225, 1.144, 13.145], [5.154, 2.971, 12.934], [1.882, 1.198, 13.176], [8.351, 5.025, 13.776], [4.002, 1.276, 15.493], [4.114, 5.007, 15.481], [7.257, 3.126, 15.518], [6.21, 4.999, 17.139], [6.207, 1.222, 17.103], [2.954, 3.195, 17.13], [5.111, 3.13, 18.738], [8.36, 5.011, 18.709], [1.887, 1.296, 18.715], [4.095, 1.17, 20.35], [7.266, 3.169, 20.335], [4.005, 5.078, 20.335], [6.234, 4.979, 22.001], [6.208, 1.269, 21.976], [2.942, 3.13, 21.972], [5.092, 3.108, 23.575], [8.403, 5.119, 23.685], [1.872, 1.174, 23.586]]}}], "notes_on_the_results": {"why_null": "Values of electron_barrier_eV, hole_barrier_eV, barrier_standard_error_eV, barrier_standard_error_is and rough_electron_barrier_at_the_opposite_face_eV that aren't known to be sound are left out.", "notes": ["in cell 1 one or more of the contact's atoms have at least four O neighbours, as in their oxide, which the mixed layer's thickness can miss; the barrier is that of this reacted interface", "in cell 1 the two interfaces together hold much more O than the semiconductor's formula gives, as the search could add and remove atoms; a real contact with less O to draw on could have another barrier", "in its cell the two crystals have mixed, so the interface isn't abrupt: the barrier there is that of the mixed layer found, and not of the contact's own crystal and face, and the interface energy includes the heat of that reaction, as far as this thin cell and short search let it go", "the search could add or remove atoms at the chemical potentials given, as if from a reservoir, and the interface energy includes what that gained; had the two crystals been their only source, with pure elements left over, the same cells would give 0.85 J/m², or less if those elements reacted in turn", "the bulk lattices, and any relaxation that isn't's, with its printed forces, are from older builds, which hold a lanthanide's 4f shell in the core by other PAW files: pslibrary's, with an added f projector"]}, "run_times": ["structure search with the learned potential PET-MAD, 2 runs (98 to 119 atoms): 423 to 500 s each on 16 vCPUs (AMD EPYC, Intel Xeon).", "r²SCAN relaxation in our DFT code (98 atoms): 183 s on 16 vCPUs (Intel Xeon).", "r²SCAN single point of a contact's cell in our DFT code (98 atoms): 135 s on 16 vCPUs (Intel Xeon).", "r²SCAN single point of the bulk semiconductor in our DFT code (4 atoms): 3 s on 16 vCPUs (AMD EPYC).", "r²SCAN single points of the bulk references in our DFT code, 6 runs (2 to 32 atoms): 3 to 39 s each on 8 vCPUs (AMD EPYC, Intel Xeon)."]}